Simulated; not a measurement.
{"material": "amorphous SiO₂/largely crystalline HfO₂ with an oxide layer of 75% Al and 25% P", "family": "dipole layers between amorphous silica and largely crystalline hafnia", "design": {"dopant": "Al", "codopant": "P", "share": 25}, "added_cations_1e14_per_cm2": {"Al": 5.44, "P": 1.81}, "method": "Learned potentials made this structure. NEP89 quenched the two films, and PET-MAD relaxed them, and then, with every mass set to 25 u, melted the middle of the stack at 5000 K, held it at 3200 K for 4.5 ps, cooled it to 1400 K in 9 ps and then to 100 K, and relaxed it. r²SCAN at 500 eV (PAW, Γ point, dipole correction) then relaxed it for up to 12 steps, towards 0.12 eV/Å. Atoms tagged 0 stayed where the potentials put them, and those tagged 2 moved as one body. The undoped stacks' and crystalline oxides' values were calculated beforehand in the DFT code, with the same PAW files. A threshold shift is the vacuum step of a blank, which is the same stack with a layer of HfO₂, less this stack's. In trials with P alone, no chain of bonds joined the silica to the hafnia in 3 of 16 cells. The shift of such a cell is that of two separate faces with the oxide between them, and not of a bonded gate stack.", "check_against_measurements": "This method missed its check: for six elements, differences between mean shifts were 0.32 V off, where 0.25 was allowed and predicting no change gives 0.44. That supports a large change's direction, and not its size. The other quantities are unchecked. Measured with Al alone, in other stacks: +40 mV for each 10¹⁴/cm² (Suarez-Segovia et al., IEEE Electron Device Letters), and +0.12 V for 0.56 nm of its oxide (Zheng et al., IEEE Transactions on Electron Devices, 2022). No measured shift was compared for P.", "limits": "There is no silicon channel, gate metal or fixed charge, and the layer was put at the interface by hand. The potentials have no explicit long-range electrostatics. PET-MAD's energies favour large dipoles more than r²SCAN's do, so it probably exaggerates differences between layers. The slab's free faces can set its gap. The melt's height is fixed by an assumed volume for each oxide, which the added thickness mostly repeats.", "note": "This is one small glass. Its step scatters from glass to glass by 0.6 to 1.2 V, depending on the layer, so only the mean of many is a prediction. A state's shares are as the DFT code divides it among the atoms, and another division would give other shares.", "zero_of_the_shifts": "The blank only adds HfO₂ to HfO₂, which should shift nothing, yet its vacuum step lies 0.26 ± 0.05 V from that of the stack with no layer, for an unknown cause. So the zero of these shifts is unsure by about that much, and those from the blank were mostly more negative than the measured ones.", "threshold_shift_of_all_cells_V": {"mean": 0.041, "standard_error": 0.094, "cells": 127, "mean_from_the_stack_with_no_layer": 0.302}, "r2SCAN": {"vacuum_step_hafnia_less_silica_eV": 0.593, "slab_gap_eV": 3.396, "highest_filled_state_shares": {"O": 0.95, "Si": 0.0, "Hf": 0.05, "Al": 0.0, "P": 0.0}, "lowest_empty_state_shares": {"O": 0.65, "Si": 0.3, "Hf": 0.02, "Al": 0.03, "P": 0.0}, "threshold_shift_V": -2.182, "largest_force_left_eV_per_angstrom": 0.07, "dopants": {"Al": {"effective_coordination_number": 4.24, "oxygen_bond_angstrom": 1.803, "share_of_its_oxygens_on_Si": 0.14, "share_of_its_oxygens_on_Hf": 0.71}, "P": {"effective_coordination_number": 3.96, "oxygen_bond_angstrom": 1.533, "share_of_its_oxygens_on_Si": 0.38, "share_of_its_oxygens_on_Hf": 0.25}}, "Si_O_Si_bridges": 43, "oxygens_on_one_Si": 10, "O_O_bonds": 0}, "structure_from_the_learned_potentials": {"cell_angstrom": [10.5, 10.5, 29.0], "elements": "O Si O O Si O O O O O O O Si Si O O Si Si O O Si O O O O O O Si Si O Si Si O Si Si Si O Si O O O Si Si O O O O O Si Si O O Si Si O O O O O O Si O O O O Si O O O O Si O O O O Hf O O Hf O O O O O O O Hf O O O O O O Hf O O O O Hf O O O Hf Hf O O Hf Hf O O O O O O O O Hf O Hf O Hf Hf O Hf O Hf O Hf O Hf Hf O Hf O O Hf O Hf Hf O O Hf O Hf O O Al O O O O Al O O O O O Al O P O P Al Al Al O", "tags": "1110101000100111000001001001111110110001010111110001001000010100101100101222221122111122212121221122121111222111111212221222212121112121222112111111111111111111111111", "positions_angstrom": [[7.651, 5.518, 12.117], [1.117, 6.021, 14.022], [0.314, 1.303, 9.224], [10.174, 3.996, 5.375], [5.194, 2.703, 11.25], [6.128, 1.006, 5.852], [3.932, 2.174, 12.263], [4.032, 7.667, 8.476], [0.287, 7.834, 7.69], [8.171, 8.088, 8.04], [6.543, 3.275, 11.963], [9.475, 1.37, 5.766], [5.433, 10.312, 6.747], [3.193, 4.033, 9.67], [10.17, 9.168, 9.973], [9.82, 1.116, 11.324], [9.619, 8.668, 8.44], [2.504, 10.096, 7.008], [2.319, 4.42, 5.753], [2.261, 8.677, 6.206], [0.765, 8.012, 6.146], [7.033, 7.052, 10.12], [1.303, 0.606, 6.635], [10.314, 9.224, 5.535], [10.161, 5.718, 14.71], [5.412, 8.695, 6.429], [7.575, 3.194, 5.676], [1.23, 2.077, 14.45], [4.424, 8.132, 12.202], [4.65, 3.964, 10.401], [7.276, 7.059, 11.699], [9.564, 2.069, 9.965], [9.852, 3.706, 9.936], [4.936, 7.294, 7.172], [2.173, 6.465, 11.268], [2.375, 1.757, 11.574], [6.409, 2.52, 7.979], [6.594, 1.3, 9.04], [6.242, 6.45, 7.619], [2.464, 2.659, 10.22], [8.523, 5.543, 8.598], [0.33, 0.14, 10.409], [10.264, 0.127, 6.419], [8.088, 1.509, 9.559], [1.427, 2.092, 12.837], [4.126, 8.897, 13.576], [7.766, 10.122, 13.212], [5.971, 7.648, 12.373], [9.132, 2.937, 6.083], [0.816, 5.0, 6.007], [6.099, 10.469, 8.23], [1.989, 7.74, 10.249], [6.217, 2.586, 6.354], [9.75, 4.507, 8.472], [1.035, 6.097, 12.361], [9.269, 3.171, 7.687], [0.504, 5.069, 7.605], [4.152, 6.164, 6.295], [0.719, 6.55, 5.442], [4.181, 8.97, 10.79], [3.755, 4.588, 6.526], [3.562, 6.755, 12.056], [2.544, 9.824, 8.6], [3.454, 4.271, 8.089], [1.842, 0.264, 11.118], [7.463, 6.754, 8.612], [5.943, 4.85, 13.808], [5.594, 1.462, 10.318], [3.888, 0.28, 6.606], [4.923, 3.544, 6.027], [3.184, 8.596, 9.529], [9.679, 10.195, 7.882], [9.01, 0.043, 18.082], [2.734, 2.488, 21.605], [0.008, 2.48, 21.8], [4.138, 7.73, 22.096], [2.766, 0.731, 23.556], [8.018, 0.732, 23.557], [9.857, 1.494, 16.807], [4.6, 8.908, 17.805], [0.002, 5.976, 21.805], [8.012, 4.231, 23.571], [2.299, 5.028, 14.525], [3.795, 4.185, 19.994], [2.732, 2.385, 15.005], [3.607, 0.769, 19.843], [9.385, 4.227, 22.096], [2.762, 4.228, 23.566], [0.327, 0.725, 23.615], [4.831, 3.657, 15.658], [2.725, 5.974, 21.608], [7.282, 8.218, 17.324], [7.975, 5.974, 21.61], [10.176, 4.212, 18.359], [7.985, 2.49, 21.61], [0.008, 9.475, 21.797], [9.198, 6.08, 17.993], [1.499, 7.63, 19.151], [1.476, 2.479, 23.188], [8.015, 7.728, 23.561], [1.285, 4.304, 19.681], [5.573, 7.734, 23.625], [4.448, 8.669, 15.568], [0.941, 9.12, 15.232], [4.011, 7.52, 19.889], [9.066, 4.5, 19.976], [4.138, 4.231, 22.095], [6.727, 2.482, 23.193], [5.254, 9.479, 21.804], [9.022, 3.327, 16.839], [3.475, 5.909, 17.746], [1.083, 4.876, 17.087], [0.566, 2.275, 18.228], [5.208, 6.794, 15.903], [6.684, 6.567, 19.409], [0.323, 7.728, 23.62], [5.341, 6.897, 18.161], [5.578, 0.731, 23.618], [9.39, 7.726, 22.093], [5.571, 4.231, 23.624], [10.38, 8.77, 18.715], [4.144, 0.733, 22.092], [2.763, 7.727, 23.563], [6.722, 5.98, 23.196], [5.259, 2.483, 21.803], [7.044, 10.371, 17.343], [5.251, 5.982, 21.809], [3.086, 9.379, 19.298], [2.732, 9.478, 21.607], [2.522, 5.911, 19.555], [2.808, 4.511, 16.394], [0.048, 3.014, 14.965], [1.474, 9.475, 23.188], [1.608, 7.489, 14.46], [7.984, 9.478, 21.608], [2.552, 2.619, 19.493], [0.32, 4.226, 23.622], [9.395, 0.727, 22.09], [6.725, 9.479, 23.19], [5.787, 1.65, 14.03], [10.271, 8.401, 16.692], [1.471, 5.975, 23.192], [9.274, 7.707, 19.995], [8.581, 7.077, 16.367], [5.974, 9.937, 15.596], [8.302, 8.123, 14.598], [4.374, 2.494, 14.369], [6.094, 1.573, 17.714], [8.235, 3.673, 13.707], [1.312, 10.123, 18.789], [7.776, 5.396, 15.63], [5.995, 5.148, 15.684], [10.179, 9.337, 13.499], [3.486, 2.976, 17.728], [0.685, 0.722, 15.281], [8.54, 8.009, 12.114], [5.905, 4.778, 17.501], [8.319, 6.146, 19.748], [8.105, 0.759, 15.81], [7.094, 4.335, 12.974], [2.694, 9.43, 15.995], [8.721, 8.936, 13.382], [6.92, 0.486, 14.493], [5.276, 3.109, 17.463], [9.203, 4.239, 15.153], [2.301, 5.216, 10.255]]}, "structure_after_r2SCAN": {"cell_angstrom": [10.5, 10.5, 29.0], "elements": "O Si O O Si O O O O O O O Si Si O O Si Si O O Si O O O O O O Si Si O Si Si O Si Si Si O Si O O O Si Si O O O O O Si Si O O Si Si O O O O O O Si O O O O Si O O O O Si O O O O Hf O O Hf O O O O O O O Hf O O O O O O Hf O O O O Hf O O O Hf Hf O O Hf Hf O O O O O O O O Hf O Hf O Hf Hf O Hf O Hf O Hf O Hf Hf O Hf O O Hf O Hf Hf O O Hf O Hf O O Al O O O O Al O O O O O Al O P O P Al Al Al O", "tags": "1110101000100111000001001001111110110001010111110001001000010100101100101222221122111122212121221122121111222111111212221222212121112121222112111111111111111111111111", "positions_angstrom": [[7.688, 5.596, 12.081], [1.039, 6.078, 13.888], [0.308, 1.297, 9.231], [10.174, 3.996, 5.375], [5.197, 2.722, 11.228], [6.128, 1.006, 5.852], [3.882, 2.224, 12.187], [4.032, 7.667, 8.476], [0.287, 7.834, 7.69], [8.171, 8.088, 8.04], [6.586, 3.361, 11.806], [9.475, 1.37, 5.766], [5.433, 10.312, 6.747], [3.185, 4.048, 9.656], [10.173, 9.172, 9.967], [9.783, 1.118, 11.318], [9.619, 8.668, 8.44], [2.504, 10.096, 7.008], [2.319, 4.42, 5.753], [2.261, 8.677, 6.206], [0.765, 8.012, 6.146], [6.948, 7.045, 10.084], [1.303, 0.606, 6.635], [10.314, 9.224, 5.535], [10.082, 5.797, 14.557], [5.412, 8.695, 6.429], [7.575, 3.194, 5.676], [1.179, 2.171, 14.305], [4.386, 8.168, 12.163], [4.635, 3.977, 10.381], [7.228, 7.108, 11.656], [9.558, 2.068, 9.963], [9.85, 3.705, 9.932], [4.936, 7.294, 7.172], [2.14, 6.495, 11.213], [2.34, 1.819, 11.503], [6.409, 2.52, 7.979], [6.594, 1.3, 9.04], [6.242, 6.45, 7.619], [2.444, 2.664, 10.121], [8.523, 5.543, 8.598], [0.312, 0.142, 10.433], [10.264, 0.127, 6.419], [8.091, 1.506, 9.535], [1.347, 2.264, 12.687], [4.06, 9.017, 13.465], [7.734, 10.242, 13.025], [5.923, 7.661, 12.357], [9.132, 2.937, 6.083], [0.816, 5.0, 6.007], [6.099, 10.469, 8.23], [1.965, 7.76, 10.19], [6.217, 2.586, 6.354], [9.75, 4.507, 8.472], [0.942, 6.147, 12.232], [9.269, 3.171, 7.687], [0.504, 5.069, 7.605], [4.152, 6.164, 6.295], [0.719, 6.55, 5.442], [4.18, 8.993, 10.742], [3.755, 4.588, 6.526], [3.51, 6.799, 12.022], [2.544, 9.824, 8.6], [3.454, 4.271, 8.089], [1.826, 0.293, 11.129], [7.463, 6.754, 8.612], [5.883, 4.904, 13.64], [5.589, 1.469, 10.307], [3.888, 0.28, 6.606], [4.923, 3.544, 6.027], [3.18, 8.601, 9.511], [9.679, 10.195, 7.882], [8.968, 0.202, 17.875], [2.66, 2.642, 21.399], [-0.066, 2.634, 21.594], [4.064, 7.883, 21.889], [2.692, 0.885, 23.35], [7.944, 0.886, 23.35], [9.822, 1.651, 16.594], [4.516, 9.056, 17.61], [-0.072, 6.13, 21.598], [7.938, 4.385, 23.365], [2.217, 5.066, 14.356], [3.711, 4.342, 19.775], [2.695, 2.388, 14.842], [3.537, 0.924, 19.639], [9.311, 4.381, 21.89], [2.688, 4.382, 23.36], [0.253, 0.879, 23.409], [4.764, 3.77, 15.487], [2.651, 6.128, 21.402], [7.223, 8.4, 17.126], [7.901, 6.128, 21.404], [10.106, 4.349, 18.182], [7.91, 2.644, 21.404], [-0.066, 9.629, 21.59], [9.139, 6.212, 17.8], [1.436, 7.805, 18.964], [1.401, 2.633, 22.982], [7.94, 7.881, 23.355], [1.199, 4.454, 19.502], [5.499, 7.888, 23.419], [4.394, 8.832, 15.475], [0.872, 9.2, 15.037], [3.944, 7.656, 19.683], [8.98, 4.64, 19.771], [4.064, 4.385, 21.889], [6.652, 2.636, 22.986], [5.18, 9.633, 21.597], [8.938, 3.461, 16.672], [3.383, 6.068, 17.56], [1.011, 5.06, 16.916], [0.528, 2.424, 18.014], [5.136, 6.94, 15.708], [6.639, 6.716, 19.187], [0.249, 7.882, 23.414], [5.249, 7.036, 18.006], [5.504, 0.885, 23.412], [9.316, 7.879, 21.886], [5.497, 4.385, 23.418], [10.312, 8.935, 18.53], [4.069, 0.886, 21.885], [2.688, 7.881, 23.357], [6.648, 6.134, 22.989], [5.185, 2.637, 21.596], [7.014, 10.544, 17.149], [5.177, 6.136, 21.603], [2.989, 9.54, 19.139], [2.658, 9.632, 21.401], [2.424, 6.063, 19.375], [2.737, 4.656, 16.26], [0.018, 3.115, 14.866], [1.4, 9.629, 22.982], [1.536, 7.549, 14.309], [7.91, 9.632, 21.402], [2.466, 2.764, 19.308], [0.246, 4.38, 23.416], [9.321, 0.881, 21.884], [6.65, 9.633, 22.984], [5.758, 1.791, 13.812], [10.221, 8.516, 16.515], [1.396, 6.129, 22.986], [9.211, 7.849, 19.785], [8.502, 7.222, 16.21], [5.919, 10.108, 15.404], [8.324, 8.272, 14.428], [4.325, 2.572, 14.247], [6.046, 1.738, 17.503], [8.186, 3.708, 13.628], [1.227, 10.3, 18.643], [7.692, 5.54, 15.449], [5.913, 5.289, 15.514], [10.168, 9.445, 13.231], [3.408, 3.112, 17.536], [0.604, 0.804, 15.067], [8.474, 8.112, 11.95], [5.802, 4.935, 17.315], [8.259, 6.29, 19.556], [8.07, 0.909, 15.598], [7.076, 4.393, 12.873], [2.593, 9.554, 15.813], [8.7, 9.066, 13.191], [6.887, 0.622, 14.3], [5.203, 3.259, 17.298], [9.132, 4.354, 15.042], [2.294, 5.235, 10.221]]}, "run_times": ["melt and quench of 2 cells with the learned potential PET-MAD, 64 runs (166 atoms): 2,057 to 5,194 s each on 4 vCPUs (AMD EPYC, Intel Xeon).", "r²SCAN relaxation, 127 runs (166 atoms): 99 to 726 s each on 16 vCPUs (AMD EPYC, Intel Xeon).", "HSE06 single point, 4 runs (166 atoms): 439 to 823 s each on 16 vCPUs (AMD EPYC, Intel Xeon)."]}